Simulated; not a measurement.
{"formula": "YIrZn", "space_group": "P-62m", "property": "plasma frequency and Fermi velocity", "method": {"name": "r²SCAN", "program": "The DFT code and BoltzTraP2 26.3.1", "known_error": "In our tests on 28 metals, its plasma frequencies missed the measured ones by 13% in the median and were mostly too high, most of all in the magnets Fe and FeSn, at 1.7 and 2.6 times the measured."}, "notes": ["BoltzTraP2 interpolated the bands from 126 irreducible k-points. The sums over the Fermi surface are at 300 K, without spin–orbit coupling. The plasma frequency is Drude's, unscreened. All electrons are taken to have one mean free path λ, which isn't calculated. Correlations that make electrons heavier are left out."], "caution": "The crystal's structure or ground state is in some doubt; see the notes after the results.", "values": {"plasma_frequency_eV": 3.63, "rms_fermi_velocity_1e5_m_per_s": 4.55, "resistivity_times_mean_free_path_1e-16_ohm_m2": 19.2, "lowest_plasma_frequency_eV": 3.6, "highest_plasma_frequency_eV": 3.69, "resistivity_times_mean_free_path_along_best_axis_1e-16_ohm_m2": 17.0, "resistivity_times_mean_free_path_along_worst_axis_1e-16_ohm_m2": 20.6}, "structure": {"cell": {"a": 7.068, "c": 3.928}, "sites": [["Y", "3f", 0.4074, 0, 0], ["Ir", "1a", 0, 0, 0], ["Ir", "2d", "1/3", "2/3", 0.5], ["Zn", "3g", 0.7555, 0, 0.5]], "relaxed_in": "r²SCAN", "starting_structure": "a calculated one from the Open Quantum Materials Database"}, "ground_state": {"method": "r²SCAN", "program": "dft", "energy_above_hull_meV_per_atom": 20, "magnetic_order": "none"}, "notes_on_the_results": {"notes": ["The plasma frequency is 3.60 eV in the ab plane and 3.69 along c, with a root mean square of 3.63. On their own k-mesh, these sums have 0.46 states per eV and atom at the Fermi level.", "The resistivity times λ is 20.6 × 10⁻¹⁶ Ω m² in the ab plane and 17.0 along c, with a harmonic mean of 19.2.", "The remaining notes are on the crystal's structure and ground state.", "The crystal lies 20 meV per atom above another structure of this formula, one built by analogy with a form of YRhZn, in space group Pnma."]}, "run_times": {"this_property": ["r²SCAN single point with band energies (9 atoms, 360 k-points, bands at 56 k-points): 29 s on 4 vCPUs (Intel Xeon).", "r²SCAN single point with band energies, 2 runs (9 atoms, 360 k-points): 18 s (bands at 126 k-points) and 23 s (bands at 320 k-points) on 16 vCPUs (Intel Xeon).", "BoltzTraP2, band interpolation and Boltzmann transport, 2 runs (9 atoms, 6 bands): 5 s (56 irreducible k-points) and 5 s (126 irreducible k-points) on 4 vCPUs (AMD EPYC).", "Together these used 14 vCPU-minutes."]}}